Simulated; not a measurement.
{"formula": "NdMn3V4O12", "space_group": "R-3", "property": "orbital make-up of the electronic states", "method": {"name": "r²SCAN+U (U = 1.7 eV on Mn and 1 eV on V), with Löwdin's projections of the states", "program": "our DFT code", "known_error": "In our tests on eleven compounds of Cr to Ni, VASP's U, which acts on other orbitals than our DFT code's, gave the d states 1 to 9 points more of the valence edge, in one made the lowest empty state another band's, and moved the d states' centre up by up to 0.4 eV and the anion's p down by up to 0.6 in the five where those were compared, while another choice of orbitals often changes a share by 10 to 60% of itself."}, "notes": ["Our DFT code projects the states on free atoms' orbitals, made orthogonal by Löwdin's method, and our own script averages over energy, so counts and shares are approximate.", "A shell's centre is the mean energy of the middle 80% of its filled states, over all its element's atoms, and its marks are the means around their 10% and 90% points. Its count includes its share of the bonds, so a formally empty shell has one too.", "What a shell has below the lowest energy that is counted, as in the 2s bands of N, O and F, is left out, so its count can be short.", "Energies are from the valence-band top, and states are counted down to −12 eV. A shell may have gaps between its marks, so its centre is a mean and needn't be a level. Weight in a distant band can pull a mark far out, and the centre too.", "The U lowers the filled states of the shell that it acts on and raises the empty ones, so these figures depend on its size.", "The shares of the highest filled and the lowest empty state are means over any states that are degenerate with them. Those within 0.3 eV can differ, since a flatter band nearby can outweigh that state.", "The rest of the states lies in shells that aren't named, such as most elements' outer s, or in no orbital, as between the atoms. Most metals' empty p shells aren't projected on, so their neighbours' counts and shares take in part of that weight.", "The d shell of Nd is wide enough to take in part of the neighbours' states, so its weight in the filled states can be too high.", "The remaining notes are on the crystal's structure and ground state.", "The crystal's structure is within 0.1 Å of space group Im-3.", "Nd is calculated as trivalent, with its 4f electrons held in the core, so their moment and levels are left out. Its PAW file is pslibrary's, regenerated with an added f projector that was set by agreement with VASP.", "In our tests on oxides, the gap in r²SCAN with a U missed measured ones by 0.5 eV on average, and was about as often too wide as too narrow.", "r²SCAN+U can choose the wrong magnetic order, or give one to a crystal that really has none.", "With a U, an order of the d orbitals can distort a crystal far more than it really does."], "caution": "The crystal's structure or ground state is in some doubt; see the notes after the results.", "values": {"filled_shells": {"Nd 5d": {"electrons_per_atom": 1.2, "centre_eV": -4.89, "lower_mark_eV": -6.9, "upper_mark_eV": -2.5}, "Mn 3d": {"electrons_per_atom": 5.0, "centre_eV": -4.75, "lower_mark_eV": -6.8, "upper_mark_eV": -2.6}, "V 3d": {"electrons_per_atom": 3.1, "centre_eV": -2.89, "lower_mark_eV": -6.5, "upper_mark_eV": -0.2}, "O 2p": {"electrons_per_atom": 5.0, "centre_eV": -4.65, "lower_mark_eV": -6.7, "upper_mark_eV": -2.8}}, "shares_within_0.3_eV_of_the_valence_band_top_percent": {"V 3d": 74, "O 2p": 21, "Nd 5d": 1, "Mn 3d": 1, "the rest": 3}, "shares_within_0.3_eV_of_the_conduction_band_bottom_percent": {"V 3d": 40, "O 2p": 32, "Mn 3d": 23, "Nd 5d": 1, "the rest": 4}, "shares_of_the_highest_filled_state_percent": {"V 3d": 71, "O 2p": 27, "the rest": 3}, "shares_of_the_lowest_empty_state_percent": {"O 2p": 36, "Mn 3d": 32, "V 3d": 28, "Nd 5d": 1, "the rest": 3}, "other_spins_edge_below_the_valence_band_top_eV": 2.45, "other_spins_edge_above_the_conduction_band_bottom_eV": 1.19, "top_and_bottom_have_opposite_spins": false}, "structure": {"cell": {"a": 10.564, "c": 6.458}, "sites": [["Nd", "3a", 0, 0, 0], ["Mn", "9e", 0.5, 0, 0], ["V", "3b", 0, 0, 0.5], ["V", "9d", 0.5, 0, 0.5], ["O", "18f", 0.0159, 0.1595, 0.6809], ["O", "18f", 0.0446, 0.264, 0.0828]], "relaxed_in": "r²SCAN+U (U = 1.7 eV on Mn and 1 eV on V)", "starting_structure": "a calculated one from the Materials Project"}, "ground_state": {"method": "r²SCAN+U", "program": "our DFT code", "energy_above_hull_meV_per_atom": 30, "magnetic_order_without_4f_moments": "ferromagnetic"}, "notes_on_the_results": {"notes": ["The remaining notes are on the crystal's structure and ground state.", "The crystal's relaxation began in space group Im-3 with 20 atoms in the primitive cell, and didn't keep that symmetry.", "The electrons with a U may settle in several states, and this is the lowest that a search found in this cell."]}, "run_times": {"this_property": ["Our DFT code, r²SCAN+U single point with density of states (20 atoms, 6×6×6 k-mesh, 11×11×11 k-mesh for the density of states, spin-polarised): 77 s on 16 vCPUs (AMD EPYC)."]}}